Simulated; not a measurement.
{"formula": "CsLi2Cl3", "space_group": "Pbcn", "property": "orbital make-up of the electronic states", "method": {"name": "r²SCAN+rVV10, with Löwdin's projections of the states", "program": "our DFT code", "known_error": "In our tests on 61 crystals, our DFT code and VASP agreed within 0.05 eV on a centre and 1 point on a share nine times in ten, but another choice of orbitals often changes a share by 10 to 60% of itself, and typically moves a centre by 0.1 eV, or by 0.3 for an early metal's d and 0.7 for a metal's p."}, "notes": ["Our DFT code projects the states on free atoms' orbitals, made orthogonal by Löwdin's method, and our own script averages over energy, so counts and shares are approximate.", "A shell's centre is the mean energy of the middle 80% of its filled states, over all its element's atoms, and its marks are the means around their 10% and 90% points. Its count includes its share of the bonds, so a formally empty shell has one too.", "Energies are from the valence-band top, and states are counted down to −17 eV. A shell may have gaps between its marks, so its centre is a mean and needn't be a level. Weight in a distant band can pull a mark far out, and the centre too.", "The shares of the highest filled and the lowest empty state are means over any states that are degenerate with them. Those within 0.3 eV can differ, since a flatter band nearby can outweigh that state.", "The empty d shell of Cs isn't projected on, so the other atoms' shares take in part of that weight.", "These states are calculated without spin–orbit coupling, which would split Cs 5p.", "The remaining notes are on the crystal's structure and ground state.", "The gap of a halide in r²SCAN+rVV10 is typically 25 to 35% too narrow, by our tests."], "caution": "Some of these results are doubtful; see the notes after them.", "values": {"filled_shells": {"Cs 5p": {"electrons_per_atom": 6.0, "centre_eV": -5.96, "lower_mark_eV": -6.1, "upper_mark_eV": -5.8}, "Cl 3p": {"electrons_per_atom": 5.8, "centre_eV": -0.86, "lower_mark_eV": -1.8, "upper_mark_eV": -0.2}}, "shares_within_0.3_eV_of_the_valence_band_top_percent": {"Cl 3p": 98, "the rest": 2}, "shares_within_0.3_eV_of_the_conduction_band_bottom_percent": {"Cl 3p": 2, "the rest": 98}, "shares_of_the_highest_filled_state_percent": {"Cl 3p": 99, "the rest": 1}, "shares_of_the_lowest_empty_state_percent": {"the rest": 100}}, "structure": {"cell": {"a": 12.282, "b": 7.302, "c": 6.75}, "sites": [["Cs", "4c", 0, 0.1893, 0.25], ["Li", "8d", 0.1864, 0.3526, 0.7378], ["Cl", "4c", 0, 0.6786, 0.25], ["Cl", "8d", 0.2436, 0.0992, 0.5557]], "relaxed_in": "r²SCAN+rVV10", "starting_structure": "a calculated one from the Materials Project"}, "ground_state": {"method": "r²SCAN+rVV10", "program": "our DFT code", "energy_above_hull_meV_per_atom": 1, "magnetic_order": "none"}, "notes_on_the_results": {"notes": ["The highest energy at which Cs 5p holds most of the states is −5.72 eV, and the next band begins 3.60 eV above that.", "The rest of the states lies in shells that aren't named, such as most elements' outer s, or in no orbital, as between the atoms. At the conduction-band bottom it is so large that the named shells are a poor description. Most metals' empty p shells aren't projected on, so their neighbours' counts and shares take in part of that weight."]}, "run_times": {"this_property": ["Our DFT code, r²SCAN+rVV10 single point with density of states (24 atoms, 48 k-points, 320-point k-mesh for the density of states): 44 s on 16 vCPUs (AMD EPYC)."]}}